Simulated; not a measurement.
{"formula": "LaMg2Ga2", "space_group": "P4/mmm", "property": "plasma frequency and Fermi velocity", "method": {"name": "r²SCAN", "program": "The DFT code and BoltzTraP2 26.3.1", "known_error": "In our tests on 28 metals, its plasma frequencies missed the measured ones by 13% in the median and were mostly too high, most of all in the magnets Fe and FeSn, at 1.7 and 2.6 times the measured."}, "notes": ["BoltzTraP2 interpolated the bands from 180 irreducible k-points. The sums over the Fermi surface are at 300 K, without spin–orbit coupling. The plasma frequency is Drude's, unscreened. All electrons are taken to have one mean free path λ, which isn't calculated. Correlations that make electrons heavier are left out."], "caution": "The crystal's structure or ground state is in some doubt; see the notes after the results.", "structure": {"cell": {"a": 4.395, "c": 5.971}, "sites": [["La", "1a", 0, 0, 0], ["Mg", "2e", 0, 0.5, 0.5], ["Ga", "2h", 0.5, 0.5, 0.2061]], "relaxed_in": "r²SCAN", "starting_structure": "a calculated one, made by putting other elements into a structure from the Materials Project or the Crystallography Open Database and relaxing it with the learned potential PET-OMat"}, "values": {"plasma_frequency_eV": 5.1, "rms_fermi_velocity_1e5_m_per_s": 6.81, "resistivity_times_mean_free_path_1e-16_ohm_m2": 13.7, "lowest_plasma_frequency_eV": 4.73, "highest_plasma_frequency_eV": 5.77, "resistivity_times_mean_free_path_along_best_axis_1e-16_ohm_m2": 11.7, "resistivity_times_mean_free_path_along_worst_axis_1e-16_ohm_m2": 15.0}, "ground_state": {"method": "r²SCAN", "program": "dft", "energy_above_hull_meV_per_atom": 37, "magnetic_order": "none"}, "notes_on_the_results": {"notes": ["The plasma frequency is 4.73 eV in the ab plane and 5.77 along c, with a root mean square of 5.10. On their own k-mesh, these sums have 0.50 states per eV and atom at the Fermi level.", "The resistivity times λ is 15.0 × 10⁻¹⁶ Ω m² in the ab plane and 11.7 along c, with a harmonic mean of 13.7.", "The remaining notes are on the crystal's structure and ground state.", "The crystal lies 37 meV per atom above another structure of this formula, one from OQMD in space group I4/mmm."]}, "run_times": {"this_property": ["r²SCAN single point with band energies, 3 runs (5 atoms, 392 k-points): from 8 s (bands at 75 k-points) to 14 s (bands at 320 k-points) on 4 vCPUs (AMD EPYC), summing to 34 s.", "BoltzTraP2, band interpolation and Boltzmann transport, 2 runs (5 atoms, 5 bands): 10 s (75 irreducible k-points) and 11 s (180 irreducible k-points) on 4 vCPUs (AMD EPYC).", "Together these used 3.7 vCPU-minutes."]}}